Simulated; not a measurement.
{"material": "amorphous SiO₂/largely crystalline HfO₂ with an oxide layer of 50% Al and 50% Ge", "family": "dipole layers between amorphous silica and largely crystalline hafnia", "design": {"dopant": "Ge", "codopant": "Al", "share": 50}, "added_cations_1e14_per_cm2": {"Al": 3.63, "Ge": 3.63}, "method": "Learned potentials made this structure. NEP89 quenched the two films, and PET-MAD relaxed them, and then, with every mass set to 25 u, melted the middle of the stack at 5000 K, held it at 3200 K for 4.5 ps, cooled it to 1400 K in 9 ps and then to 100 K, and relaxed it. r²SCAN at 500 eV (PAW, Γ point, dipole correction) then relaxed it for up to 12 steps, towards 0.12 eV/Å. Atoms tagged 0 stayed where the potentials put them, and those tagged 2 moved as one body. The undoped stacks' and crystalline oxides' values were calculated beforehand in the DFT code, with the same PAW files. A threshold shift is the vacuum step of a blank, which is the same stack with a layer of HfO₂, less this stack's.", "check_against_measurements": "This method missed its check: for six elements, differences between mean shifts were 0.32 V off, where 0.25 was allowed and predicting no change gives 0.44. That supports a large change's direction, and not its size. The other quantities are unchecked. Measured with Al alone, in other stacks: +40 mV for each 10¹⁴/cm² (Suarez-Segovia et al., IEEE Electron Device Letters), and +0.12 V for 0.56 nm of its oxide (Zheng et al., IEEE Transactions on Electron Devices, 2022). No measured shift was compared for Ge.", "limits": "There is no silicon channel, gate metal or fixed charge, and the layer was put at the interface by hand. The potentials have no explicit long-range electrostatics. PET-MAD's energies favour large dipoles more than r²SCAN's do, so it probably exaggerates differences between layers. The slab's free faces can set its gap. The melt's height is fixed by an assumed volume for each oxide, which the added thickness mostly repeats.", "note": "This is one small glass. Its step scatters from glass to glass by 0.6 to 1.2 V, depending on the layer, so only the mean of many is a prediction. A state's shares are as the DFT code divides it among the atoms, and another division would give other shares.", "zero_of_the_shifts": "The blank only adds HfO₂ to HfO₂, which should shift nothing, yet its vacuum step lies 0.26 ± 0.05 V from that of the stack with no layer, for an unknown cause. So the zero of these shifts is unsure by about that much, and those from the blank were mostly more negative than the measured ones.", "threshold_shift_of_all_cells_V": {"mean": 0.237, "standard_error": 0.084, "cells": 124, "mean_from_the_stack_with_no_layer": 0.502}, "r2SCAN": {"vacuum_step_hafnia_less_silica_eV": -3.32, "slab_gap_eV": 2.17, "highest_filled_state_shares": {"O": 0.94, "Si": 0.06, "Hf": 0.0, "Al": 0.0, "Ge": 0.0}, "lowest_empty_state_shares": {"O": 0.39, "Si": 0.0, "Hf": 0.6, "Al": 0.0, "Ge": 0.0}, "threshold_shift_V": 2.044, "largest_force_left_eV_per_angstrom": 0.091, "dopants": {"Al": {"effective_coordination_number": 3.95, "oxygen_bond_angstrom": 1.791, "share_of_its_oxygens_on_Si": 0.33, "share_of_its_oxygens_on_Hf": 0.6}, "Ge": {"effective_coordination_number": 3.93, "oxygen_bond_angstrom": 1.778, "share_of_its_oxygens_on_Si": 0.25, "share_of_its_oxygens_on_Hf": 0.62}}, "Si_O_Si_bridges": 43, "oxygens_on_one_Si": 11, "O_O_bonds": 0}, "structure_from_the_learned_potentials": {"cell_angstrom": [10.5, 10.5, 29.0], "elements": "O O O O O O Si O Si Si Si O O O O O Si Si Si O O O O O O Si Si Si O O O Si O O O O Si O O O O Si O O O O Si Si O O Si Si O O Si O O O O O Si Si Si Si O O O Si O O O Si O O Hf O O Hf Hf Hf O O O Hf O O O O Hf O O O Hf O O Hf O O O O Hf O Hf O O Hf O O O O O O Hf Hf Hf O Hf Hf O O O Hf Hf O Hf O O O Hf O Hf O O O O O O O O Hf Hf O O Hf Al O O O O O O Ge O O Al O Al O O Ge Al O O Ge Ge O", "tags": "0100011001001011101011011001110111101000011011110111000011000001101010102222111211211221221221212221112212222111221111111222111212112121212222111111111111111111111111", "positions_angstrom": [[2.609, 7.785, 8.32], [3.502, 6.005, 12.805], [5.663, 5.964, 8.536], [4.306, 8.141, 6.371], [8.296, 1.01, 6.208], [8.402, 8.94, 11.532], [0.475, 0.432, 15.081], [8.242, 5.737, 7.531], [5.286, 4.387, 8.47], [9.609, 1.808, 11.256], [10.488, 8.053, 6.485], [6.395, 3.799, 7.461], [2.845, 2.804, 11.915], [2.153, 3.563, 5.751], [5.544, 3.865, 9.975], [1.462, 9.612, 9.443], [1.388, 3.532, 11.856], [8.825, 5.439, 6.045], [1.294, 7.957, 9.384], [3.838, 4.085, 7.808], [4.421, 1.283, 10.11], [2.176, 8.252, 13.079], [0.274, 1.742, 6.041], [7.821, 3.846, 11.707], [8.777, 6.431, 12.028], [6.728, 1.001, 6.538], [0.624, 3.317, 6.285], [7.804, 5.295, 12.548], [7.852, 7.043, 9.74], [10.163, 0.372, 10.766], [6.477, 1.127, 8.166], [5.525, 0.381, 9.279], [0.21, 2.458, 12.249], [6.518, 10.367, 10.465], [5.429, 2.671, 12.169], [6.797, 8.0, 7.555], [0.567, 3.113, 9.298], [1.538, 8.068, 5.967], [9.853, 0.628, 8.236], [2.889, 5.972, 6.296], [6.051, 10.086, 6.114], [3.097, 7.475, 12.0], [1.406, 1.716, 9.322], [4.785, 4.361, 5.391], [3.957, 0.529, 12.611], [1.263, 4.115, 10.352], [4.11, 1.819, 11.64], [0.504, 0.351, 9.381], [9.567, 6.902, 5.747], [9.578, 2.775, 9.932], [7.559, 10.277, 11.684], [8.944, 7.547, 10.84], [9.976, 4.324, 5.716], [4.895, 9.647, 8.436], [7.15, 6.618, 8.348], [6.222, 2.207, 5.554], [4.527, 9.412, 14.495], [2.335, 7.273, 10.618], [7.487, 4.775, 5.282], [0.604, 3.731, 7.84], [3.409, 4.463, 6.274], [5.507, 8.925, 7.117], [6.265, 3.812, 5.84], [6.172, 3.921, 11.456], [4.523, 8.258, 11.861], [0.049, 7.833, 8.137], [1.943, 1.151, 14.541], [2.859, 7.511, 6.736], [10.47, 7.678, 10.481], [9.984, 9.557, 6.136], [8.245, 1.256, 11.996], [9.77, 0.587, 6.629], [8.859, 3.602, 21.704], [1.866, 8.853, 21.711], [7.109, 10.266, 22.189], [3.609, 1.207, 23.718], [0.083, 4.812, 19.988], [10.361, 0.773, 18.459], [1.622, 3.045, 16.545], [5.361, 2.354, 23.292], [5.159, 4.198, 17.696], [3.493, 2.302, 16.774], [3.614, 8.898, 23.669], [7.451, 1.235, 14.622], [4.736, 7.015, 17.96], [1.862, 6.131, 21.901], [7.112, 6.457, 23.713], [6.978, 4.447, 20.0], [7.111, 5.016, 22.188], [1.862, 3.603, 21.707], [5.009, 4.656, 15.115], [5.364, 3.6, 21.705], [3.61, 10.266, 22.192], [4.031, 10.132, 20.044], [8.861, 8.851, 21.707], [4.859, 8.252, 16.237], [0.112, 6.457, 23.716], [5.36, 0.879, 21.904], [7.111, 1.208, 23.714], [9.064, 9.702, 17.979], [9.047, 8.578, 19.649], [0.904, 2.605, 18.452], [8.86, 2.354, 23.289], [3.612, 3.649, 23.663], [3.253, 7.127, 15.431], [1.863, 7.602, 23.293], [1.861, 0.881, 21.903], [0.11, 1.209, 23.716], [3.613, 6.455, 23.714], [7.15, 0.157, 16.131], [7.108, 9.682, 19.911], [3.785, 4.885, 19.932], [0.111, 10.268, 22.192], [3.611, 5.016, 22.187], [7.255, 0.318, 18.127], [6.664, 10.241, 13.083], [3.726, 0.653, 18.28], [7.077, 5.155, 15.752], [6.872, 2.991, 15.64], [10.412, 10.22, 20.176], [9.472, 0.863, 14.552], [5.362, 7.603, 23.289], [1.861, 2.354, 23.291], [0.11, 8.899, 23.667], [5.286, 3.293, 19.559], [0.054, 3.746, 15.489], [8.312, 5.009, 17.272], [8.861, 0.878, 21.901], [1.878, 3.869, 19.609], [5.359, 8.851, 21.704], [5.074, 8.464, 19.612], [8.614, 1.695, 18.583], [5.362, 6.128, 21.899], [3.203, 7.71, 19.76], [7.109, 8.9, 23.664], [3.449, 10.184, 16.486], [7.111, 3.65, 23.665], [1.883, 10.127, 18.689], [0.108, 3.65, 23.662], [0.111, 5.018, 22.189], [8.862, 7.603, 23.292], [8.862, 6.13, 21.901], [0.372, 7.715, 19.512], [8.659, 5.083, 19.167], [5.036, 3.012, 16.026], [2.345, 4.718, 17.784], [5.393, 9.496, 17.9], [6.163, 5.382, 12.24], [0.756, 9.371, 15.191], [8.129, 5.12, 14.12], [4.98, 1.611, 14.861], [1.769, 8.699, 19.777], [6.27, 7.042, 15.661], [8.06, 6.923, 19.318], [4.977, 9.593, 12.803], [0.562, 1.157, 16.563], [3.942, 5.468, 18.182], [0.999, 4.795, 12.787], [2.421, 4.474, 15.014], [0.712, 4.984, 14.481], [1.545, 7.946, 14.623], [3.394, 2.357, 19.523], [0.478, 6.608, 14.917], [3.62, 0.484, 14.872], [3.679, 5.628, 14.476], [5.676, 1.588, 18.546]]}, "structure_after_r2SCAN": {"cell_angstrom": [10.5, 10.5, 29.0], "elements": "O O O O O O Si O Si Si Si O O O O O Si Si Si O O O O O O Si Si Si O O O Si O O O O Si O O O O Si O O O O Si Si O O Si Si O O Si O O O O O Si Si Si Si O O O Si O O O Si O O Hf O O Hf Hf Hf O O O Hf O O O O Hf O O O Hf O O Hf O O O O Hf O Hf O O Hf O O O O O O Hf Hf Hf O Hf Hf O O O Hf Hf O Hf O O O Hf O Hf O O O O O O O O Hf Hf O O Hf Al O O O O O O Ge O O Al O Al O O Ge Al O O Ge Ge O", "tags": "0100011001001011101011011001110111101000011011110111000011000001101010102222111211211221221221212221112212222111221111111222111212112121212222111111111111111111111111", "positions_angstrom": [[2.609, 7.785, 8.32], [3.409, 5.971, 12.769], [5.663, 5.964, 8.536], [4.306, 8.141, 6.371], [8.296, 1.01, 6.208], [8.333, 8.922, 11.572], [0.312, 0.392, 14.978], [8.242, 5.737, 7.531], [5.286, 4.387, 8.47], [9.545, 1.798, 11.235], [10.488, 8.053, 6.485], [6.395, 3.799, 7.461], [2.783, 2.8, 11.926], [2.153, 3.563, 5.751], [5.516, 3.84, 9.972], [1.445, 9.602, 9.478], [1.318, 3.518, 11.842], [8.825, 5.439, 6.045], [1.272, 7.949, 9.368], [3.838, 4.085, 7.808], [4.39, 1.281, 10.103], [2.096, 8.224, 13.046], [0.274, 1.742, 6.041], [7.764, 3.835, 11.708], [8.726, 6.423, 12.043], [6.728, 1.001, 6.538], [0.624, 3.317, 6.285], [7.736, 5.29, 12.528], [7.82, 7.031, 9.758], [10.1, 0.361, 10.758], [6.477, 1.127, 8.166], [5.506, 0.39, 9.26], [0.139, 2.446, 12.241], [6.464, 10.351, 10.462], [5.367, 2.656, 12.181], [6.797, 8.0, 7.555], [0.527, 3.104, 9.289], [1.538, 8.068, 5.967], [9.853, 0.628, 8.236], [2.889, 5.972, 6.296], [6.051, 10.086, 6.114], [3.012, 7.438, 11.962], [1.372, 1.71, 9.364], [4.785, 4.361, 5.391], [3.862, 0.506, 12.583], [1.206, 4.111, 10.348], [4.045, 1.818, 11.621], [0.48, 0.336, 9.392], [9.567, 6.902, 5.747], [9.528, 2.771, 9.916], [7.504, 10.266, 11.674], [8.906, 7.546, 10.852], [9.976, 4.324, 5.716], [4.895, 9.647, 8.436], [7.15, 6.618, 8.348], [6.222, 2.207, 5.554], [4.423, 9.371, 14.429], [2.255, 7.196, 10.595], [7.487, 4.775, 5.282], [0.604, 3.731, 7.84], [3.409, 4.463, 6.274], [5.507, 8.925, 7.117], [6.265, 3.812, 5.84], [6.114, 3.905, 11.456], [4.439, 8.217, 11.819], [0.049, 7.833, 8.137], [1.772, 1.091, 14.425], [2.859, 7.511, 6.736], [10.419, 7.706, 10.48], [9.984, 9.557, 6.136], [8.174, 1.251, 11.977], [9.77, 0.587, 6.629], [8.636, 3.535, 21.622], [1.643, 8.786, 21.629], [6.886, 10.2, 22.108], [3.386, 1.14, 23.637], [-0.129, 4.745, 19.927], [10.16, 0.704, 18.34], [1.431, 2.999, 16.472], [5.138, 2.287, 23.21], [4.934, 4.171, 17.643], [3.301, 2.288, 16.713], [3.391, 8.831, 23.588], [7.278, 1.218, 14.551], [4.544, 6.98, 17.915], [1.639, 6.064, 21.82], [6.889, 6.391, 23.632], [6.755, 4.407, 19.938], [6.888, 4.95, 22.106], [1.638, 3.536, 21.625], [4.839, 4.625, 15.064], [5.141, 3.533, 21.624], [3.387, 10.199, 22.111], [3.798, 10.079, 19.966], [8.638, 8.784, 21.626], [4.684, 8.214, 16.155], [-0.111, 6.39, 23.634], [5.136, 0.812, 21.822], [6.888, 1.141, 23.632], [8.843, 9.645, 17.888], [8.823, 8.533, 19.56], [0.708, 2.524, 18.389], [8.637, 2.288, 23.208], [3.389, 3.582, 23.582], [3.08, 7.085, 15.398], [1.64, 7.535, 23.212], [1.638, 0.814, 21.821], [-0.113, 1.142, 23.635], [3.39, 6.389, 23.633], [6.951, 0.128, 16.052], [6.896, 9.641, 19.837], [3.566, 4.838, 19.874], [-0.112, 10.201, 22.11], [3.388, 4.95, 22.106], [7.051, 0.282, 18.035], [6.563, 10.238, 13.054], [3.518, 0.606, 18.177], [6.9, 5.111, 15.684], [6.685, 2.965, 15.587], [10.197, 10.184, 20.088], [9.298, 0.835, 14.503], [5.139, 7.536, 23.208], [1.638, 2.287, 23.21], [-0.113, 8.832, 23.586], [5.064, 3.25, 19.474], [-0.13, 3.712, 15.43], [8.099, 4.935, 17.237], [8.638, 0.811, 21.82], [1.666, 3.807, 19.524], [5.136, 8.784, 21.623], [4.856, 8.426, 19.527], [8.422, 1.648, 18.47], [5.139, 6.062, 21.818], [2.988, 7.647, 19.689], [6.885, 8.833, 23.582], [3.246, 10.176, 16.37], [6.888, 3.584, 23.584], [1.674, 10.036, 18.584], [-0.115, 3.583, 23.581], [-0.112, 4.951, 22.107], [8.639, 7.536, 23.211], [8.639, 6.063, 21.82], [0.142, 7.666, 19.45], [8.448, 5.021, 19.115], [4.842, 2.982, 15.954], [2.128, 4.684, 17.733], [5.173, 9.473, 17.826], [6.094, 5.37, 12.234], [0.563, 9.328, 15.104], [8.029, 5.103, 14.112], [4.803, 1.58, 14.814], [1.558, 8.628, 19.689], [6.092, 7.001, 15.624], [7.86, 6.868, 19.25], [4.892, 9.56, 12.738], [0.411, 1.103, 16.472], [3.722, 5.444, 18.127], [0.9, 4.786, 12.76], [2.248, 4.438, 14.981], [0.534, 4.956, 14.432], [1.374, 7.916, 14.548], [3.19, 2.306, 19.449], [0.322, 6.58, 14.868], [3.459, 0.436, 14.728], [3.503, 5.589, 14.439], [5.477, 1.549, 18.474]]}, "run_times": ["melt and quench of 2 cells with the learned potential PET-MAD, 64 runs (166 atoms): 2,075 to 5,449 s each on 4 vCPUs (AMD EPYC, Intel Xeon).", "r²SCAN relaxation, 128 runs (166 atoms): 101 to 726 s each on 16 vCPUs (AMD EPYC, Intel Xeon).", "HSE06 single point, 4 runs (166 atoms): 355 to 490 s each on 16 vCPUs (AMD EPYC)."]}